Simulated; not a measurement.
{"formula": "SrIn2PaI8", "space_group": "P2/m", "property": "magnetic ground state among collinear orders", "method": {"name": "r²SCAN+rVV10", "program": "dft", "known_error": "On compounds of Ce, Yb and the actinides in our tests, it told rightly whether a magnet has a net moment or is an antiferromagnet in 29 of 41, and gave moments to 30 of 43 that have no magnetic order. Its competing phases and elements may have used any of our builds. Put on one zero, their energies agreed within 0.13 meV per atom in nine of ten, but about one magnetic run in fifty ended in another state."}, "notes": ["The moments are spins alone, and a site's is that within a sphere whose radius is about 0.4 of its atom's shortest bond.", "The values with spin–orbit coupling rest on a further run, with no atom moved and the spins started along c. All the others leave it out.", "Few compounds of Pa have been made, so a missing competing phase is likelier than usual.", "A partly filled 5f shell has several states in r²SCAN, and a calculation can end in one that is up to 0.1 eV per atom above the lowest, with another gap and another ranking of the magnetic orders.", "The moments on protactinium are the spins alone, without the orbital moment, which opposes the spin and is usually as large or larger. The real moments on protactinium, and their order, may be quite different, or they may vanish.", "r²SCAN puts the filled 5f levels of protactinium too high and the empty ones too low, so the real gap may be much wider than r²SCAN's, as it was by 1.5 to 2 eV in our tests of three dioxides.", "With spin–orbit coupling a gap in r²SCAN+rVV10 is usually too narrow, so it needn't be nearer the real one than the gap without."], "caution": "Some of these results are doubtful; see the notes after them.", "values": {"magnetic_order": "antiferromagnetic", "kind_of_order_is_decided_in_this_method": false, "net_moment_μB_per_formula_unit": 0.0, "site_moments_μB": {"Pa": [1.04, -1.04]}, "with_spin_orbit": {"sizes_of_spin_moments_μB": {"Pa": 0.96}}, "without_it_on_the_same_k_points": {"sizes_of_spin_moments_μB": {"Pa": 1.04}}, "list_of_orders": [{"order": "the ground state's order (spins opposed in all of the Pa–Pa pairs at 7.42 Å, none at 7.95 Å and all at 9.34 Å)", "energy_meV_per_magnetic_atom": -0.3}, {"order": "spins opposed in all of the Pa–Pa pairs at 7.42 Å, none at 7.95 Å and none at 9.34 Å", "energy_meV_per_magnetic_atom": -0.3}, {"order": "spins opposed in none of the Pa–Pa pairs at 7.42 Å, all at 7.95 Å and all at 9.34 Å", "energy_meV_per_magnetic_atom": -0.3}, {"order": "spins opposed in none of the Pa–Pa pairs at 7.42 Å, all at 7.95 Å and none at 9.34 Å", "energy_meV_per_magnetic_atom": -0.3}, {"order": "parallel spins", "energy_meV_per_magnetic_atom": 0}]}, "structure": {"cell": {"a": 7.422, "b": 9.342, "c": 7.954, "beta": 91}, "sites": [["Sr", "1a", 0, 0, 0], ["In", "2l", 0.5, 0.2474, 0.5], ["Pa", "1b", 0, 0.5, 0], ["I", "2m", 0.2424, 0, 0.3423], ["I", "2n", 0.203, 0.5, 0.3263], ["I", "4o", 0.2511, 0.2672, 0.8649]], "relaxed_in": "r²SCAN+rVV10", "starting_structure": "a calculated one from the Alexandria database"}, "ground_state": {"method": "r²SCAN+rVV10", "program": "dft", "energy_above_hull_meV_per_atom": 71}, "notes_on_the_results": {"notes": ["By their coarse meshes of k-points, the list's energies can be several meV off.", "The magnetic order is undecided, since the lowest states are too close to rank with confidence. One of them has a net moment of 1.0 μB per formula unit, and the values are for another. Spins are opposed in all of the Pa–Pa pairs at 7.42 Å and in none at 7.95 Å. The spins form alternating (110) layers, 5.8 Å apart. With its spins parallel, the net moment is 1.00 μB per formula unit, which counts the spin outside the spheres too. The spins lie 7.4 Å or more apart and hardly couple, so they would be paramagnetic at all but the lowest temperatures.", "This is the lowest state found from nine collinear starts. The list's distances and energies, per Pa, are from rougher runs with fewer k-points, on the structure relaxed from parallel spins. With the full k-points, and relaxed only where that promised a gain, this state lies 0.3 meV per Pa below parallel spins. Relaxing this order promised next to no gain, so its structure is the one to which the parallel start relaxed. The gap depends on the order: in r²SCAN+rVV10 and on the same k-points, another state, with a net moment of 1.0 μB per formula unit, has a gap that is 0.06 eV narrower. The list leaves out further states, from −0.3 up.", "The ground state's band edges weren't searched for again with spin–orbit coupling, so its gap with that may be too wide."]}}